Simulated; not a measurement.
{"formula": "PbHfS3", "space_group": "Pnma", "property": "phonon spectrum", "method": {"name": "harmonic phonons by finite displacements in r²SCAN+rVV10", "program": "The DFT code for the forces and phonopy 4.13 for the interpolation, with our own scripts for the force constants and sums", "known_error": "In our tests of r²SCAN on insulators without moments, the highest optical frequency at Γ, without any longitudinal shift, was typically 1.3% from the measured one (91 crystals) and the entropy at 298 K 1.2% (62), with nine in ten within about 6 and 4%, but one soft polar mode was 30% too low."}, "notes": ["The force constants are from frozen waves at 8 distinct wavevectors, on a superlattice that is at least 7 Å across.", "The LO–TO splitting is from Born charges and ε∞ found by perturbation theory with r²SCAN.", "On a superlattice under 10 Å across the displacements may be off by 5% or more, since it has few of the long waves on which they rest.", "The sums over the modes are given whether or not the crystal survives to each temperature, and leave out anharmonicity and thermal expansion.", "An instability between the calculated wavevectors could be missed, as could a weak one to a uniform strain.", "The Debye temperature is that of a Debye spectrum with the same mean frequency, and can lie far from the usual one, which rests on the sound waves.", "The dispersion's lines are in the reciprocal axes of the conventional cell, and run from Γ up to the wave that doubles the primitive cell. A point with * is interpolated, which is least sure for the lowest branches, and can make a real mode imaginary. At ζ = 0 the longitudinal modes have their shift for that direction. On a superlattice under 10 Å across, a low mode with * can be off by half or more, as one was in our test of HfVGe.", "Wavevectors q are in the reciprocal axes of the conventional cell.", "The vibrations are calculated without spin–orbit coupling, which can shift them with such heavy atoms.", "The remaining notes are on the crystal's structure and ground state.", "With spin–orbit coupling a gap in r²SCAN+rVV10 is usually too narrow, so it needn't be nearer the real one than the gap without."], "caution": "The crystal's structure or ground state is in some doubt; see the notes after the results.", "structure": {"cell": {"a": 9.011, "b": 3.749, "c": 13.906}, "sites": [["Pb", "4c", 0.014, 0.25, 0.1744], ["Hf", "4c", 0.1662, 0.25, 0.5502], ["S", "4c", 0.0119, 0.25, 0.3949], ["S", "4c", 0.1688, 0.25, 0.9902], ["S", "4c", 0.2733, 0.25, 0.7152]], "relaxed_in": "r²SCAN+rVV10", "starting_structure": "a measured one from the Crystallography Open Database"}, "values": {"has_imaginary_modes": false, "highest_frequency_cm-1": 341, "optical_frequencies_at_gamma_cm-1": [27, 29, 38, 38, 39, 42, 43, 46, 51, 51, 54, 61, 61, 62, 65, 65, 74, 85, 92, 124, 126, 155, 162, 171, 171, 183, 189, 192, 201, 204, 206, 208, 211, 211, 217, 222, 241, 247, 248, 255, 256, 260, 262, 263, 269, 277, 277, 291, 298, 302, 305, 317, 318, 334, 337, 337, 339], "frequencies_at_zone_boundary_cm-1": {"q = (0, 0, 1/2)": [18, 18, 20, 20, 33, 33, 40, 40, 41, 41, 50, 50, 51, 51, 61, 61, 63, 63, 73, 73, 93, 93, 125, 125, 158, 158, 175, 175, 188, 188, 196, 196, 208, 208, 210, 210, 211, 211, 235, 235, 247, 247, 256, 256, 261, 261, 266, 266, 284, 284, 299, 299, 311, 311, 322, 322, 335, 335, 339, 339], "q = (1/2, 0, 0)": [27, 27, 33, 33, 33, 33, 37, 37, 44, 44, 52, 52, 52, 52, 59, 59, 60, 60, 70, 70, 91, 91, 121, 121, 168, 168, 173, 173, 184, 184, 187, 187, 205, 205, 213, 213, 223, 223, 245, 245, 251, 251, 253, 253, 256, 256, 276, 276, 287, 287, 295, 295, 309, 309, 315, 315, 334, 334, 340, 340], "q = (1/2, 0, 1/2)": [29, 29, 31, 31, 33, 33, 37, 37, 43, 43, 52, 52, 54, 54, 59, 59, 65, 65, 67, 67, 90, 90, 121, 121, 168, 168, 174, 174, 182, 182, 187, 187, 205, 205, 213, 213, 225, 225, 244, 244, 251, 251, 253, 253, 257, 257, 266, 266, 293, 293, 295, 295, 311, 311, 313, 313, 334, 334, 340, 340], "q = (0, 1/2, 1/2)": [36, 36, 39, 39, 53, 53, 54, 54, 59, 59, 64, 64, 71, 71, 73, 73, 95, 95, 99, 99, 141, 141, 141, 141, 170, 170, 173, 173, 179, 179, 209, 209, 228, 228, 235, 235, 240, 240, 245, 245, 258, 258, 258, 258, 273, 273, 274, 274, 281, 281, 282, 282, 296, 296, 301, 301, 333, 333, 336, 336], "q = (0, 1/2, 0)": [36, 36, 39, 39, 53, 53, 54, 54, 59, 59, 64, 64, 72, 72, 73, 73, 94, 94, 99, 99, 140, 140, 142, 142, 170, 170, 171, 171, 180, 180, 210, 210, 226, 226, 234, 234, 242, 242, 245, 245, 256, 256, 260, 260, 272, 272, 278, 278, 279, 279, 282, 282, 295, 295, 301, 301, 333, 333, 336, 336], "q = (1/2, 1/2, 0)": [37, 37, 37, 37, 53, 53, 53, 53, 62, 62, 62, 62, 74, 74, 74, 74, 94, 94, 94, 94, 141, 141, 141, 141, 170, 170, 170, 170, 199, 199, 199, 199, 231, 231, 231, 231, 242, 242, 242, 242, 257, 257, 257, 257, 276, 276, 276, 276, 285, 285, 285, 285, 294, 294, 294, 294, 335, 335, 335, 335], "q = (1/2, 1/2, 1/2)": [38, 38, 38, 38, 53, 53, 53, 53, 62, 62, 62, 62, 74, 74, 74, 74, 94, 94, 94, 94, 141, 141, 141, 141, 170, 170, 170, 170, 199, 199, 199, 199, 232, 232, 232, 232, 242, 242, 242, 242, 258, 258, 258, 258, 274, 274, 274, 274, 285, 285, 285, 285, 294, 294, 294, 294, 335, 335, 335, 335]}, "dispersion_cm-1": {"(ζ, 0, 0)": {"ζ = 0": [0, 0, 0, 27, 29, 38, 39, 39, 42, 43, 46, 51, 51, 54, 61, 61, 62, 65, 69, 74, 89, 92, 124, 126, 155, 162, 171, 172, 183, 189, 192, 201, 206, 208, 211, 211, 217, 222, 241, 246, 247, 248, 255, 256, 262, 263, 269, 277, 277, 291, 298, 302, 305, 307, 317, 318, 334, 337, 339, 339], "ζ = 1/4*": [15, 20, 22, 28, 31, 36, 38, 40, 43, 43, 46, 51, 51, 55, 60, 61, 62, 62, 70, 71, 89, 93, 123, 123, 160, 165, 172, 173, 184, 185, 190, 195, 205, 207, 212, 212, 220, 223, 243, 246, 248, 249, 255, 255, 258, 259, 275, 277, 277, 291, 297, 299, 306, 309, 316, 317, 334, 336, 338, 340], "ζ = 1/2": [27, 27, 33, 33, 33, 33, 37, 37, 44, 44, 52, 52, 52, 52, 59, 59, 60, 60, 70, 70, 91, 91, 121, 121, 168, 168, 173, 173, 184, 184, 187, 187, 205, 205, 213, 213, 223, 223, 245, 245, 251, 251, 253, 253, 256, 256, 276, 276, 287, 287, 295, 295, 309, 309, 315, 315, 334, 334, 340, 340]}, "(0, ζ, 0)": {"ζ = 0": [0, 0, 0, 27, 29, 38, 39, 39, 42, 43, 46, 51, 51, 54, 61, 61, 62, 65, 65, 74, 85, 92, 124, 126, 162, 171, 171, 183, 189, 192, 201, 204, 206, 208, 211, 211, 217, 222, 241, 242, 248, 255, 256, 260, 262, 263, 269, 277, 277, 291, 298, 298, 302, 305, 317, 318, 334, 337, 337, 339], "ζ = 1/4*": [29, 29, 34, 36, 38, 39, 41, 45, 61, 62, 63, 63, 66, 68, 73, 77, 82, 82, 106, 107, 116, 119, 124, 126, 163, 167, 178, 182, 201, 202, 206, 215, 217, 222, 224, 226, 240, 241, 241, 245, 255, 256, 256, 256, 260, 261, 261, 272, 279, 290, 291, 296, 297, 301, 307, 313, 326, 327, 327, 327], "ζ = 1/2": [36, 36, 39, 39, 53, 53, 54, 54, 59, 59, 64, 64, 72, 72, 73, 73, 94, 94, 99, 99, 140, 140, 142, 142, 170, 170, 171, 171, 180, 180, 210, 210, 226, 226, 234, 234, 242, 242, 245, 245, 256, 256, 260, 260, 272, 272, 278, 278, 279, 279, 282, 282, 295, 295, 301, 301, 333, 333, 336, 336]}, "(0, 0, ζ)": {"ζ = 0": [0, 0, 0, 27, 29, 38, 39, 39, 42, 43, 46, 51, 51, 61, 61, 62, 65, 65, 69, 74, 85, 98, 124, 126, 155, 162, 171, 183, 183, 189, 192, 201, 204, 206, 208, 211, 211, 222, 223, 241, 247, 248, 255, 256, 260, 262, 263, 273, 277, 291, 295, 302, 305, 317, 318, 324, 334, 337, 337, 339], "ζ = 1/4*": [10, 11, 18, 25, 27, 37, 39, 39, 41, 42, 47, 51, 51, 55, 61, 62, 63, 66, 71, 73, 88, 96, 124, 126, 156, 161, 172, 179, 186, 189, 193, 200, 206, 207, 208, 211, 211, 216, 229, 239, 247, 247, 255, 256, 262, 262, 262, 271, 279, 289, 295, 303, 306, 315, 319, 323, 334, 336, 338, 339], "ζ = 1/2": [18, 18, 20, 20, 33, 33, 40, 40, 41, 41, 50, 50, 51, 51, 61, 61, 63, 63, 73, 73, 93, 93, 125, 125, 158, 158, 175, 175, 188, 188, 196, 196, 208, 208, 210, 210, 211, 211, 235, 235, 247, 247, 256, 256, 261, 261, 266, 266, 284, 284, 299, 299, 311, 311, 322, 322, 335, 335, 339, 339]}}, "density_of_states": {"bin_width_cm-1": 20, "percent_of_modes": [0, 8, 9, 11, 4, 2, 4, 1, 6, 3, 7, 6, 11, 7, 8, 5, 7, 0]}, "mean_frequency_cm-1": 179, "mean_frequency_by_element_cm-1": {"Pb": 61, "Hf": 109, "S": 242}, "debye_temperature_of_the_mean_frequency_K": 344, "widest_gap_cm-1": 13, "branch_groups": [{"branches": 24, "range_cm-1": [0, 142], "kinetic_energy_percent": {"Pb": 47, "Hf": 43}}, {"branches": 36, "range_cm-1": [155, 341], "kinetic_energy_percent": {"S": 94}}], "zero_point_energy_meV_per_atom": 33.3, "vibrational_free_energy_meV_per_atom": {"50 K": 32, "100 K": 27, "200 K": 6, "298 K": -26, "600 K": -165, "1000 K": -409}, "vibrational_entropy_J_per_K_mol_atoms": {"50 K": 6.1, "100 K": 13.8, "200 K": 26.5, "298 K": 35.3, "600 K": 52.0, "1000 K": 64.6}, "isochoric_heat_capacity_J_per_K_mol_atoms": {"50 K": 8.0, "100 K": 14.8, "200 K": 21.1, "298 K": 23.1, "600 K": 24.5, "1000 K": 24.8}, "isochoric_specific_heat_at_298_K_J_per_g_K": 0.239, "mean_on_site_force_constant_N_per_m": {"Pb": 67, "Hf": 172, "S": 119}, "rms_displacement_along_one_axis_at_298_K_Å": {"Pb": 0.137, "Hf": 0.096, "S": 0.099}, "rms_displacement_along_one_axis_at_0_K_Å": {"Pb": 0.042, "Hf": 0.035, "S": 0.051}, "rms_displacement_by_axis_at_298_K_Å": {"Pb": {"a": 0.134, "b": 0.112, "c": 0.16}, "Hf": {"a": 0.104, "b": 0.082, "c": 0.101}, "S": {"a": 0.111, "b": 0.09, "c": 0.096}}}, "ground_state": {"method": "r²SCAN+rVV10", "program": "dft", "energy_above_hull_meV_per_atom": 0, "magnetic_order": "none"}, "notes_on_the_results": {"notes": ["The optical frequencies at Γ are without the shift of the longitudinal modes, which takes none above the highest.", "The zone's boundary is listed only where a wave doubles the cell. The softest mode there has 45% of its kinetic energy on Pb, 37% on Hf and 18% on S, and moves the atoms mostly along b.", "The remaining notes are on the crystal's structure and ground state.", "Spin–orbit coupling narrows the gap in r²SCAN+rVV10 little, if at all. In our tests on such compounds of Pb, Bi or Po, that gap was typically 20 to 30% narrower than HSE06's, which may itself be too wide."]}, "run_times": {"this_property": ["r²SCAN+rVV10 single point, 83 runs: from 13 s (20 atoms, 64 k-points) to 53 s (40 atoms, 32 k-points) on 16 vCPUs (AMD EPYC), summing to 49 min.", "r²SCAN DFPT permittivity and Born charges with their ground state (20 atoms, 36 k-points, further k-points of its own for the field's response): 3.8 min on 4 vCPUs (Intel Xeon 6975P-C).", "phonopy, phonon spectrum and thermal properties from given force constants (20 atoms): 4 s on 4 vCPUs (AMD EPYC).", "phonopy, phonon density of states from given force constants (20 atoms): 3 s on 4 vCPUs (AMD EPYC).", "phonopy, phonon dispersion from given force constants (20 atoms): 2 s on 4 vCPUs (AMD EPYC).", "Together these used 13 vCPU-hours."]}}